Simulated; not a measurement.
{"series": "on α-cristobalite SiO₂(101) with 4.9 single silanols per nm²: first AlMe₃ monomer binds at O–H and loses Me as CH₄; and in this step the radical R takes a hydrogen from the grafted group's Me", "what_changes": "the radical R", "about": "These values are gathered from the members' own records, and the series may have further members that aren't given here. A pair of members is compared in the methods that have both. The methods disagree on it if two put it in opposite orders, each by more than any stated margin, and it's otherwise too close to tell if one is within that margin. Signs are counted likewise. A percentage is null where the mean size is within the margin. Agreement between methods doesn't show that they're right.", "quantities": [{"quantity": "the barrier from the lowest earlier minimum on the surface to the saddle, in eV", "methods_and_checks": ["Plane-wave PAW DFT on slabs in the DFT code, with no zero-point terms. A learned potential proposed the structures, r²SCAN+rVV10 converged them, and any other method is a single point on those. This sort of step hasn't been checked against measurements. Where 17 of our saddles' energies from the gas were set against experiments, mostly for small molecules on silicon and metals, r²SCAN+rVV10 was off by 0.38 eV on average (70% of their mean size), and too low in 16. On the same structures the error was 0.30 eV (55%) in rev-vdW-DF2, 0.28 eV (51%) in RPBE. RPBE has no dispersion term, so can put a state that dispersion binds, as it does a large adsorbed molecule, far too high. The methods' agreement is therefore also counted without it."], "members": [{"member": "H", "note": "Its radical was aimed by rule, with no wider search.", "r²SCAN+rVV10": 0.19, "HSE06-D3(BJ)": 0.28, "rev-vdW-DF2": 0.14, "RPBE": 0.16}, {"member": "O", "note": "Its radical was aimed by rule, with no wider search.", "r²SCAN+rVV10": 0.04, "HSE06-D3(BJ)": 0.05, "rev-vdW-DF2": 0.04, "RPBE": 0.03}]}, {"quantity": "the largest rise on the whole way from the reactants to the products, any desorption included, in eV", "methods_and_checks": ["Plane-wave PAW DFT on slabs in the DFT code, with no zero-point terms. A learned potential proposed the structures, r²SCAN+rVV10 converged them, and any other method is a single point on those. This sort of step hasn't been checked against measurements. Where 17 of our saddles' energies from the gas were set against experiments, mostly for small molecules on silicon and metals, r²SCAN+rVV10 was off by 0.38 eV on average (70% of their mean size), and too low in 16. On the same structures the error was 0.30 eV (55%) in rev-vdW-DF2, 0.28 eV (51%) in RPBE. RPBE has no dispersion term, so can put a state that dispersion binds, as it does a large adsorbed molecule, far too high. The methods' agreement is therefore also counted without it."], "members": [{"member": "H", "note": "Its radical was aimed by rule, with no wider search.", "r²SCAN+rVV10": 0.19, "HSE06-D3(BJ)": 0.28, "rev-vdW-DF2": 0.14, "RPBE": 0.22, "ωB97M-V": 0.4}, {"member": "O", "note": "Its radical was aimed by rule, with no wider search. The program warned of one of its states in rev-vdW-DF2 and RPBE.", "r²SCAN+rVV10": 0.42, "rev-vdW-DF2": 0.65, "RPBE": 0.26}]}, {"quantity": "the saddle's energy from the gas, in eV", "methods_and_checks": ["Plane-wave PAW DFT on slabs in the DFT code, with no zero-point terms. A learned potential proposed the structures, r²SCAN+rVV10 converged them, and any other method is a single point on those. This sort of step hasn't been checked against measurements. Where 17 of our saddles' energies from the gas were set against experiments, mostly for small molecules on silicon and metals, r²SCAN+rVV10 was off by 0.38 eV on average (70% of their mean size), and too low in 16. On the same structures the error was 0.30 eV (55%) in rev-vdW-DF2, 0.28 eV (51%) in RPBE. RPBE has no dispersion term, so can put a state that dispersion binds, as it does a large adsorbed molecule, far too high. The methods' agreement is therefore also counted without it."], "members": [{"member": "H", "note": "Its radical was aimed by rule, with no wider search.", "r²SCAN+rVV10": 0.1, "HSE06-D3(BJ)": 0.26, "rev-vdW-DF2": 0.03, "RPBE": 0.22, "ωB97M-V": 0.4}, {"member": "O", "note": "Its radical was aimed by rule, with no wider search.", "r²SCAN+rVV10": -0.49, "HSE06-D3(BJ)": -0.23, "rev-vdW-DF2": -0.67, "RPBE": -0.38}], "agreement": {"margin": 0.03, "all methods but RPBE": {"on_each_member's_sign": {"agree": 1, "disagree": 0, "too_close_to_tell": 1}, "on_each_pair's_order": {"agree": 1, "disagree": 0}}, "all methods": {"on_each_member's_sign": {"agree": 1, "disagree": 0, "too_close_to_tell": 1}, "on_each_pair's_order": {"agree": 1, "disagree": 0}}, "HSE06-D3(BJ) against r²SCAN+rVV10": {"on_each_member's_sign": {"agree": 2, "disagree": 0}, "on_each_pair's_order": {"agree": 1, "disagree": 0}, "mean_difference": 0.21, "mean_absolute_difference_as_percent_of_the_mean_size": 71.2, "mean_absolute_difference_in_changes_between_members_as_percent_of_their_mean_size": 16.9}, "rev-vdW-DF2 against r²SCAN+rVV10": {"on_each_member's_sign": {"agree": 1, "disagree": 0, "too_close_to_tell": 1}, "on_each_pair's_order": {"agree": 1, "disagree": 0}, "mean_difference": -0.125, "mean_absolute_difference_as_percent_of_the_mean_size": 42.4, "mean_absolute_difference_in_changes_between_members_as_percent_of_their_mean_size": 18.6}, "RPBE against r²SCAN+rVV10": {"on_each_member's_sign": {"agree": 2, "disagree": 0}, "on_each_pair's_order": {"agree": 1, "disagree": 0}, "mean_difference": 0.115, "mean_absolute_difference_as_percent_of_the_mean_size": 39.0, "mean_absolute_difference_in_changes_between_members_as_percent_of_their_mean_size": 1.7}}}, {"quantity": "the adsorption energy, in eV", "methods_and_checks": ["Plane-wave PAW DFT on slabs in the DFT code, with no zero-point terms. A learned potential proposed the structures, r²SCAN+rVV10 converged them, and any other method is a single point on those. This sort of step hasn't been checked against measurements. Where 17 of our saddles' energies from the gas were set against experiments, mostly for small molecules on silicon and metals, r²SCAN+rVV10 was off by 0.38 eV on average (70% of their mean size), and too low in 16. On the same structures the error was 0.30 eV (55%) in rev-vdW-DF2, 0.28 eV (51%) in RPBE. RPBE has no dispersion term, so can put a state that dispersion binds, as it does a large adsorbed molecule, far too high. The methods' agreement is therefore also counted without it."], "members": [{"member": "H", "note": "Its radical was aimed by rule, with no wider search.", "r²SCAN+rVV10": -0.09, "HSE06-D3(BJ)": -0.01, "rev-vdW-DF2": -0.11, "RPBE": 0.06, "ωB97M-V": 0.07}, {"member": "O", "note": "Its radical was aimed by rule, with no wider search.", "r²SCAN+rVV10": -0.53, "HSE06-D3(BJ)": -0.28, "rev-vdW-DF2": -0.7, "RPBE": -0.41}], "agreement": {"margin": 0.03, "all methods but RPBE": {"on_each_member's_sign": {"agree": 1, "disagree": 1}, "on_each_pair's_order": {"agree": 1, "disagree": 0}}, "all methods": {"on_each_member's_sign": {"agree": 1, "disagree": 1}, "on_each_pair's_order": {"agree": 1, "disagree": 0}}, "HSE06-D3(BJ) against r²SCAN+rVV10": {"on_each_member's_sign": {"agree": 1, "disagree": 0, "too_close_to_tell": 1}, "on_each_pair's_order": {"agree": 1, "disagree": 0}, "mean_difference": 0.165, "mean_absolute_difference_as_percent_of_the_mean_size": 53.2, "mean_absolute_difference_in_changes_between_members_as_percent_of_their_mean_size": 38.6}, "rev-vdW-DF2 against r²SCAN+rVV10": {"on_each_member's_sign": {"agree": 2, "disagree": 0}, "on_each_pair's_order": {"agree": 1, "disagree": 0}, "mean_difference": -0.095, "mean_absolute_difference_as_percent_of_the_mean_size": 30.6, "mean_absolute_difference_in_changes_between_members_as_percent_of_their_mean_size": 34.1}, "RPBE against r²SCAN+rVV10": {"on_each_member's_sign": {"agree": 1, "disagree": 1}, "on_each_pair's_order": {"agree": 1, "disagree": 0}, "mean_difference": 0.135, "mean_absolute_difference_as_percent_of_the_mean_size": 43.5, "mean_absolute_difference_in_changes_between_members_as_percent_of_their_mean_size": 6.8}}}, {"quantity": "the reaction energy, in eV", "methods_and_checks": ["Plane-wave PAW DFT on slabs in the DFT code, with no zero-point terms. A learned potential proposed the structures, r²SCAN+rVV10 converged them, and any other method is a single point on those. This sort of step hasn't been checked against measurements. Where 17 of our saddles' energies from the gas were set against experiments, mostly for small molecules on silicon and metals, r²SCAN+rVV10 was off by 0.38 eV on average (70% of their mean size), and too low in 16. On the same structures the error was 0.30 eV (55%) in rev-vdW-DF2, 0.28 eV (51%) in RPBE. RPBE has no dispersion term, so can put a state that dispersion binds, as it does a large adsorbed molecule, far too high. The methods' agreement is therefore also counted without it."], "members": [{"member": "H", "note": "Its radical was aimed by rule, with no wider search.", "r²SCAN+rVV10": -0.27, "HSE06-D3(BJ)": -0.08, "rev-vdW-DF2": -0.29, "RPBE": -0.25, "ωB97M-V": -0.11}, {"member": "O", "note": "Its radical was aimed by rule, with no wider search.", "r²SCAN+rVV10": -0.31, "HSE06-D3(BJ)": -0.14, "rev-vdW-DF2": -0.27, "RPBE": -0.29}], "agreement": {"margin": 0.03, "all methods but RPBE": {"on_each_member's_sign": {"agree": 2, "disagree": 0}, "on_each_pair's_order": {"agree": 0, "disagree": 0, "too_close_to_tell": 1}}, "all methods": {"on_each_member's_sign": {"agree": 2, "disagree": 0}, "on_each_pair's_order": {"agree": 0, "disagree": 0, "too_close_to_tell": 1}}, "HSE06-D3(BJ) against r²SCAN+rVV10": {"on_each_member's_sign": {"agree": 2, "disagree": 0}, "on_each_pair's_order": {"agree": 1, "disagree": 0}, "mean_difference": 0.18, "mean_absolute_difference_as_percent_of_the_mean_size": 62.1, "mean_absolute_difference_in_changes_between_members_as_percent_of_their_mean_size": 50.0}, "rev-vdW-DF2 against r²SCAN+rVV10": {"on_each_member's_sign": {"agree": 2, "disagree": 0}, "on_each_pair's_order": {"agree": 0, "disagree": 0, "too_close_to_tell": 1}, "mean_difference": 0.01, "mean_absolute_difference_as_percent_of_the_mean_size": 10.3, "mean_absolute_difference_in_changes_between_members_as_percent_of_their_mean_size": 150.0}, "RPBE against r²SCAN+rVV10": {"on_each_member's_sign": {"agree": 2, "disagree": 0}, "on_each_pair's_order": {"agree": 1, "disagree": 0}, "mean_difference": 0.02, "mean_absolute_difference_as_percent_of_the_mean_size": 6.9, "mean_absolute_difference_in_changes_between_members_as_percent_of_their_mean_size": 0.0}}}]}